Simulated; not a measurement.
{"formula": "BaSrAuGe2Si", "space_group": "Fmmm", "property": "electric field gradients and quadrupole couplings", "method": {"name": "r²SCAN", "program": "dft", "known_error": "These runs use's own PAW data, which differ from the ground state's."}, "notes": ["The gradients are for atoms at rest. Vzz is the tensor's principal value of largest size. A coupling is the size of eQVzz/h, for the isotope's tabulated quadrupole moment Q (Stone, IAEA, INDC(NDS)-0833, 2021).", "Spin–orbit coupling is left out, which can move the gradients at and beside Au. In our tests it moved some heavy elements' by next to nothing, and Bi's in Bi₂Se₃ by over half."], "caution": "Some of these results are doubtful; see the notes after them.", "values": {"sites": {"Ba": {"Vzz_1e21_V_per_m2": -4.29, "asymmetry": 0.45, "isotope": "137Ba", "quadrupole_coupling_size_MHz": 24.5, "highest_NQR_line_MHz": 12.6}, "Sr": {"Vzz_1e21_V_per_m2": -0.46, "asymmetry": 0.09, "isotope": "87Sr", "quadrupole_coupling_size_MHz": 3.36, "highest_NQR_line_MHz": 0.56}, "Au": {"Vzz_1e21_V_per_m2": 36.1, "asymmetry": 0.22, "Vzz_axis": "along b", "isotope": "197Au", "quadrupole_coupling_size_MHz": 478, "highest_NQR_line_MHz": 241}, "Ge": {"Vzz_1e21_V_per_m2": 4.46, "asymmetry": 0.75, "isotope": "73Ge", "quadrupole_coupling_size_MHz": 21.1, "highest_NQR_line_MHz": 3.36}, "Si": {"Vzz_1e21_V_per_m2": -2.45, "asymmetry": 0.91}}}, "structure": {"cell": {"a": 8.616, "b": 9.656, "c": 14.977}, "sites": [["Ba", "8f", 0.25, 0.25, 0.25], ["Sr", "8h", 0, 0.2483, 0], ["Au", "8i", 0, 0, 0.3295], ["Ge", "16n", 0.2454, 0, 0.0823], ["Si", "8i", 0, 0, 0.1631]], "relaxed_in": "r²SCAN", "starting_structure": "a calculated one from the Open Quantum Materials Database"}, "ground_state": {"method": "r²SCAN", "program": "dft", "energy_above_hull_meV_per_atom": 31, "magnetic_order": "none"}, "notes_on_the_results": {"notes": ["By Löwdin's projections in the DFT code, Au's d orbitals hold 9.60 electrons, and dxy + dx²−y² − (dxz + dyz)/2 − dz² is −0.05, with z along the axis of Vzz. These counts move charge from anions to cations, so they compare only between sites with like neighbours, and to about 0.03 electron. A positive imbalance makes Vzz more positive, but uneven p orbitals, which aren't counted, often outweigh it.", "The gradient at Au is less sure than the known error says. Those of linear gold(I) were 11 to 38% too small, and those of square-planar gold(III) up to 1.9 mm/s off, most of all where the measured one is near zero.", "At Ba, Sr, Ge and Si, a coarser mesh of k-points may change the gradient by up to a quarter, or by 0.04 × 10²¹ V/m² where it is small.", "Where the asymmetry is near 1, Vzz's sign and axis say little."]}, "run_times": {"this_property": ["r²SCAN single point with electric field gradients (12 atoms, 600 k-points): 2.3 min on 4 vCPUs (Intel Xeon).", "r²SCAN single point with electric field gradients on a coarser k-mesh as a check (12 atoms, 288 k-points): 43 s on 4 vCPUs (Intel Xeon).", "r²SCAN single point (12 atoms, 288 k-points): 16 s on 16 vCPUs (AMD EPYC).", "Together these used 16 vCPU-minutes."]}}